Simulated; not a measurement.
{"formula": "Sr2MnWO6", "space_group": "Fm-3m", "property": "band gap", "method": {"name": "HSE06, without phonons or spin–orbit coupling, but for the values that name the coupling", "program": "dft", "known_error": "In our tests on 44 magnetic insulators of 3d metals, HSE06 missed the measured gap, mostly an edge of absorption, by 0.7 eV on average, and was usually too wide."}, "notes": ["Whether the gap is direct is judged in the zone of the magnetic cell, which is twice as large as the crystal's primitive cell and folds its bands.", "Excitations within a partly filled d shell can absorb light far below this gap.", "That is with the moments along c, and is only an estimate, since a magnet's band edges may be other states in the two methods.", "The remaining notes are on the crystal's structure and ground state.", "r²SCAN+U can choose the wrong magnetic order, or give one to a crystal that really has none."], "structure": {"cell": {"a": 8.054}, "sites": [["Sr", "8c", 0.25, 0.25, 0.25], ["Mn", "4a", 0, 0, 0], ["W", "4b", 0.5, 0.5, 0.5], ["O", "24e", 0.2625, 0, 0]], "relaxed_in": "r²SCAN+U (U = 1.7 eV on Mn and 3 eV on W)", "starting_structure": "a calculated one from the Materials Project"}, "values": {"band_gap_eV": 2.76, "gap_type": "direct", "least_direct_gap_eV": 2.76, "band_gap_with_spin_orbit_eV": 2.73, "sizes_of_the_largest_moments_within_atomic_spheres_μB": {"Mn": 4.17}}, "measured": ["Measured on Sr2MnWO6 (P21/c): ordered moment 4.54 μB (for Mn, 2.4 K, neutron powder diffraction)."], "ground_state": {"method": "r²SCAN+U", "program": "dft", "energy_above_hull_meV_per_atom": 28, "band_gap_eV": 1.9, "band_gap_with_spin_orbit_eV": 1.88, "magnetic_order": "antiferromagnetic"}, "notes_on_the_results": {"notes": ["The gap with spin–orbit coupling is HSE06's, less the 0.03 eV that the coupling takes from the gap in r²SCAN+U on this structure.", "The remaining notes are on the crystal's structure and ground state.", "The crystal lies 28 meV per atom above another structure of this formula, a measured one (COD 1532958) in space group P2_1/c."]}, "run_times": {"this_property": ["HSE06 single point (20 atoms, 32 k-points, spin-polarised): 28 s on 16 vCPUs (AMD EPYC)."]}}